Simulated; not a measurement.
{"formula": "K3Cu3Th2S7", "space_group": "Cmcm", "property": "an insulator's optical gap, which is its quasiparticle gap less the exciton's binding", "method": {"name": "G₀W₀ with the Bethe–Salpeter equation, starting from the crystal as relaxed in r²SCAN", "program": "dft", "as_run": ["Optical gap by G₀W₀ and the Bethe–Salpeter equation, in the DFT code, from r²SCAN's states on its structure from r²SCAN. Spin–orbit coupling, phonons and the ions' screening are left out. G₀W₀'s gap includes the effect of the self-energy's off-diagonal terms."], "by_quantity": ["optical gap: G₀W₀ and the Bethe–Salpeter equation, for the lowest exciton, which may be dark or indirect"], "in_general": "The lowest singlet exciton's binding energy is taken off G₀W₀'s gap from r²SCAN. Spin–orbit coupling, phonons and the ions' screening are left out. The result missed 45 measured optical gaps above 3 eV by 0.4 eV on average, against HSE06's 0.8. It averaged 0.3 eV too low above 5 eV. Those tests extrapolated the basis, where this calculation takes the DFT code's correction for it, and their errors needn't hold where compact d or f levels form a band edge. None of these tests had the self-energy's off-diagonal terms. The DFT code calculates the quasiparticle levels and solves the equation. Our own scripts extrapolate both in k-points, apply the DFT code's correction for the incomplete basis and the effect of its off-diagonal terms, subtract the binding from the gap, and use the Wannier–Mott formula for an exciton that is too wide.", "caveats": ["No parameter was fitted to measurement, but r²SCAN is G₀W₀'s usual start here because it came nearest to measured gaps in tests, which may have included this crystal.", "Its structure was published in Pbcn, which lies within 0.1 Å of Cmcm, the group used here."]}, "caution": "Some of these results are doubtful; see the notes after them.", "values": {"optical_gap_by_G₀W₀_and_the_Bethe–Salpeter_equation_in_eV": 2.35, "energy_of_the_lowest_direct_exciton_by_G₀W₀_and_the_Bethe–Salpeter_equation_in_eV": 2.35, "excess_of_the_least_direct_gap_over_the_band_gap_by_G₀W₀_before_the_exciton_in_eV": 0, "binding_energy_of_the_exciton_that_the_optical_gap_counts_in_eV": 0.32, "band_gap_by_G₀W₀_before_the_exciton_in_eV": 2.67, "is_found_to_have_a_dark_or_weak_lowest_exciton_with_no_bright_line_within_0.4_eV_(counted_as_no_if_its_brightness_isn't_calculated)": false}, "structure": {"cell": {"a": 4.057, "b": 14.172, "c": 24.698}, "sites": [["K", "4c", 0, 0.0693, 0.25], ["K", "8f", 0, 0.454, 0.5618], ["Cu", "4c", 0, 0.3417, 0.25], ["Cu", "8f", 0, 0.2627, 0.0372], ["Th", "8f", 0, 0.1904, 0.6418], ["S", "4c", 0, 0.7496, 0.25], ["S", "8f", 0, 0.1427, 0.532], ["S", "8f", 0, 0.1819, 0.1196], ["S", "8f", 0, 0.4346, 0.1728]], "relaxed_in": "r²SCAN", "starting_structure": "a calculated one from the Materials Project"}, "notes_on_the_results": {"notes": ["Optical gap by G₀W₀ and the Bethe–Salpeter equation, in the DFT code, from r²SCAN's states on its structure from r²SCAN. Spin–orbit coupling, phonons and the ions' screening are left out. G₀W₀'s gap includes the effect of the self-energy's off-diagonal terms.", "Band gap by G₀W₀: 2.67 eV, direct, at the zone-boundary point k = (0, 1, 0). Other k-points, in another valley or along a flat band, lie so near an edge in energy that whether the gap is direct is too close to tell. Taken at face value, the valence band is 0.01 eV lower at Γ than at the zone-boundary point k = (0, 1, 0), and the conduction band is 0.16 eV higher at a point near k = (0, 0.5, 0.5) than at the zone-boundary point k = (0, 1, 0). Here k is in the reciprocal axes of the conventional cell. The band gap includes +0.59 eV from the DFT code's correction for its incomplete basis, and −0.03 eV from the self-energy's off-diagonal terms, which let the bands mix. The Bethe–Salpeter equation is solved without either, and the binding energy is then adjusted by a rough estimate of their effect.", "On r²SCAN's bands, all moved by one shift, the equation binds the lowest singlet exciton by 0.33 eV below the least direct gap, with an electronic permittivity of 4.87 in the random-phase approximation, after numerical corrections to the 0.37 and 0.34 eV that meshes of 20 and 40 k-points give. On G₀W₀'s own levels, by a run on a coarse mesh, that becomes 0.32 eV.", "The lowest singlet is dark, with an oscillator strength under 0.0001 per nm³. It sets the optical gap all the same, since it can still absorb a little, by itself or with a phonon. No bright line lies below the direct gap.", "Optical gap: 2.35 eV, with a numerical error of about 0.26 eV. That error's share from the basis isn't measured for this crystal, but is taken as 40% of G₀W₀'s correction for it, and at least 0.25 eV.", "r²SCAN can mix the empty f levels of Th with the d levels, which the off-diagonal terms can undo. Any remark on the bands' order is for the states before they mix.", "The compact d and f levels of Cu and Th converge very slowly with the basis in GW, so where they form a band edge, the gap rests on the DFT code's correction for that basis, and may be off by a few tenths of an eV. Spin–orbit coupling changes r²SCAN's gap by under 0.02 eV, which isn't included.", "The self-energy's off-diagonal terms, which G₀W₀ usually leaves out, are included here. They change its band gap by −0.03 eV, and that figure may be off by an amount that isn't measured for this crystal. But for Th their effect is less sure, and may be overstated."], "on_the_method": {"caveats": ["The compact d and f levels of Cu and Th converge very slowly with the basis in GW, so where they form a band edge, the gap rests on the DFT code's correction for that basis, and may be off by a few tenths of an eV.", "The self-energy's off-diagonal terms, which G₀W₀ usually leaves out, are included here. They change its band gap by −0.03 eV, and that figure may be off by an amount that isn't measured for this crystal. But for Th their effect is less sure, and may be overstated."], "uncertainty_of_the_calculation": {"optical gap": "0.26 eV"}}}, "run_times": {"this_calculation": ["G₀W₀@r²SCAN quasiparticle energies with their ground state (30 atoms, 5 k-points, 1,762 bands, 100 eV screening cutoff): 55 s on 16 vCPUs (AMD EPYC).", "G₀W₀@r²SCAN quasiparticle energies with their ground state (30 atoms, 12 k-points, 1,762 bands, 100 eV screening cutoff): 3.3 min on 60 vCPUs (AMD EPYC).", "G₀W₀@r²SCAN quasiparticle energies without the basis correction, with their ground state (30 atoms, 12 k-points, 1,762 bands, 100 eV screening cutoff): 3.6 min on 16 vCPUs (Intel Xeon).", "G₀W₀@r²SCAN quasiparticle energies with the basis correction, with their ground state (30 atoms, 12 k-points, 1,067 bands, 100 eV screening cutoff): 2.9 min on 16 vCPUs (Intel Xeon).", "G₀W₀@r²SCAN quasiparticle energies with the basis correction and off-diagonal terms, with their ground state (30 atoms, 12 k-points, 1,279 bands, 100 eV screening cutoff): 23 min on 16 vCPUs (Intel Xeon).", "r²SCAN single point with band energies (30 atoms, 20 k-points, bands at 3 k-points): 18 s on 4 vCPUs (AMD EPYC).", "r²SCAN single point with band energies, 3 runs (30 atoms, 54 k-points): from 18 s (bands at 1 k-point) to 42 s (bands at 53 k-points) on 16 vCPUs, summing to 85 s.", "r²SCAN DFPT permittivity and Born charges with their ground state (30 atoms, 40 k-points, 160-point k-mesh for the field's response in a reduced basis): 10 min on 16 vCPUs (AMD EPYC).", "BSE@r²SCAN singlet and triplet excitons with their ground state and RPA screening, 4 runs (30 atoms, 28 valence and 12 conduction bands, 570 empty bands in the screening, 50 eV screening cutoff): from 2.3 min (12 k-points) to 18 min (40 k-points) on 16 vCPUs, summing to 35 min.", "BSE@r²SCAN singlet and triplet excitons with their ground state and RPA screening (30 atoms, 12 k-points, 72 valence and 47 conduction bands, 1,861 empty bands in the screening, 110 eV screening cutoff): 14 min on 32 vCPUs (AMD EPYC).", "BSE@G₀W₀@r²SCAN singlet exciton with its quasiparticle energies and ground state (30 atoms, 20 k-points, 28 valence and 12 conduction bands, 1,612 empty bands in the screening, 100 eV screening cutoff): 71 min on 16 vCPUs (AMD EPYC).", "r²SCAN+SOC single point with band energies (30 atoms, 20 k-points, with a search for the band edges over many further k-points): 84 s on 16 vCPUs (AMD EPYC).", "Together these used 50 vCPU-hours."]}}